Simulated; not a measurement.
{"formula": "NiPt3", "space_group": "Cmmm", "property": "magnetic ground state among collinear orders", "method": {"name": "r²SCAN", "program": "dft", "known_error": "On metals of V to Ni other than oxides and halides in our tests, it told rightly whether a magnet has a net moment or is an antiferromagnet in 82 of 96, made strong magnets' net moments 14% too large on average, and gave moments to 13 of 22 that have no magnetic order. Its competing phases and elements may have used one too. Put on one zero, their energies agreed within 0.13 meV per atom in nine of ten, but about one magnetic run in fifty ended in another state."}, "notes": ["The moments are spins alone, and a site's is that within a sphere whose radius is about 0.4 of its atom's shortest bond.", "A label such as Pt1 counts that element's sites, in the structure's order.", "The values with spin–orbit coupling rest on a further run, with no atom moved and the spins started along c. All the others leave it out.", "Moments that are too large can reverse the polarisation's sign, as they do in iron.", "In our tests r²SCAN made most magnetic metals' net moments too large, a few by over half. A weak moment can be several times too large, and even a large one may not be real."], "caution": "Some of these results are doubtful; see the notes after them.", "values": {"magnetic_order": "ferromagnetic", "kind_of_order_is_decided_in_this_method": true, "net_moment_μB_per_formula_unit": 1.64, "magnetisation_T": 0.33, "site_moments_μB": {"Ni": 1.13, "Pt1": 0.19, "Pt2": 0.21}, "spin_polarisation_at_fermi_level_percent": -16, "with_spin_orbit": {"sizes_of_spin_moments_μB": {"Ni": 1.09, "Pt": 0.18}, "net_spin_moment_μB_per_formula_unit": 1.54}, "without_it_on_the_same_k_points": {"sizes_of_spin_moments_μB": {"Ni": 1.13, "Pt": 0.2}, "net_spin_moment_μB_per_formula_unit": 1.63}, "list_of_orders": [{"order": "parallel spins", "energy_meV_per_magnetic_atom": 0}, {"order": "spins opposed in none of the Ni–Ni pairs at 2.75 Å and 1/4 at 4.72 Å", "energy_meV_per_magnetic_atom": 30}, {"order": "spins opposed in none of the Ni–Ni pairs at 2.75 Å and half at 4.72 Å", "energy_meV_per_magnetic_atom": 32}, {"order": "spins opposed in half of the Ni–Ni pairs at 2.75 Å and none at 4.72 Å", "energy_meV_per_magnetic_atom": 47}, {"order": "spins opposed in all of the Ni–Ni pairs at 2.75 Å and all at 4.72 Å", "energy_meV_per_magnetic_atom": 60}]}, "structure": {"cell": {"a": 5.435, "b": 7.715, "c": 2.751}, "sites": [["Ni", "2a", 0, 0, 0], ["Pt", "2b", 0.5, 0, 0], ["Pt", "4f", 0.25, 0.25, 0.5]], "relaxed_in": "r²SCAN", "starting_structure": "a calculated one from the Alexandria database"}, "ground_state": {"method": "r²SCAN", "program": "dft", "energy_above_hull_meV_per_atom": 10}, "notes_on_the_results": {"notes": ["By their coarse meshes of k-points, the list's energies can be several meV off.", "The polarisation is averaged over about 0.1 eV, and is negative since it favours the minority spin.", "Another structure of this formula, one built by analogy with a form of CoPt₃, in space group R-3m, lies 7 meV per atom below the crystal.", "This is the lowest state found from 11 collinear starts. The list's distances and energies, per Ni, are from rougher runs with fewer k-points, on the structure relaxed from parallel spins. With the two compared states relaxed and with the full k-points, the best other state of short period lies 34 meV per Ni higher. An order that turns over less often, as with two layers up and two down, lies closer to parallel spins, at +28 meV per Ni with the full k-points, but isn't counted as the best other state. The list leaves out further states, from +62 up."]}}